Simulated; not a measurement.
{"formula": "BaAsSe3", "space_group": "P2_1/c", "property": "point defect", "of": {"defect": "I on Se's site", "site": ["Se", "4e", 0.3602, 0.5047, 0.2722]}, "method": {"name": "DD-RSH-CAM supercell at one k-point, with the atoms held where r²SCAN+rVV10 left them after a search in PBEsol, and corrected for its size", "program": "VASP 6.6.1, with our DFT code for the band gap and the permittivities, and pydefect 0.10.1 for the correction", "known_error": "Seventeen donors' levels were 0.19 eV from measured ones on average, but the six deeper than 0.1 eV were 0.4 off and the worst 1.7."}, "notes": ["Only the nearest neighbours are listed, so longer bonds may be left out.", "The remaining notes are on the crystal's structure and ground state.", "The gap in r²SCAN+rVV10 is typically 20 to 30% too narrow, by our tests."], "caution": "Some of these results are doubtful; see the notes after them.", "values": {"host_band_gap_eV": 2.86, "stable_charges": [1, 0, -1], "transition_levels": [{"charges": "+1/0", "above_valence_band_eV": 1.64, "below_conduction_band_eV": 1.22}, {"charges": "0/-1", "above_valence_band_eV": 1.68, "below_conduction_band_eV": 1.18}]}, "structure": {"cell": {"a": 7.187, "b": 8.158, "c": 12.392, "beta": 124.15}, "sites": [["Ba", "4e", 0.207, 0.1025, 0.2495], ["As", "4e", 0.1257, 0.614, 0.067], ["Se", "4e", 0.1269, 0.1938, 0.9536], ["Se", "4e", 0.2936, 0.7083, 0.965], ["Se", "4e", 0.3602, 0.5047, 0.2722]], "relaxed_in": "r²SCAN+rVV10", "starting_structure": "a calculated one from the Alexandria database"}, "ground_state": {"method": "r²SCAN+rVV10", "program": "our DFT code", "energy_above_hull_meV_per_atom": 11, "magnetic_order": "none"}, "notes_on_the_results": {"notes": ["Charges from +1 to −1 were calculated, in a supercell of 60 atoms whose images lie 10.9 Å apart. There, at one mean-value k-point, away from Γ, VASP relaxed twelve defect structures with PBEsol, and then, with r²SCAN+rVV10, the best at each charge that the defect held. A relaxation stops, often at its first step in the second functional, once it is predicted to gain under 4 meV more in the first or 8 meV in the second, and that gain is counted. One that runs out of steps may have up to 50 meV left. The size correction (after Kumagai and Oba) uses a static permittivity of 9.6 to 11.0 by axis. Of three sites it is on the one that is lowest at a charge of +1, by 0.07 and 0.11 eV in PBEsol. Its other charges were started only there, and on another site its levels may differ.", "VASP then ran DD-RSH-CAM on three of the defect's structures and on the perfect cell, with the atoms held. Those are the states that were stable in r²SCAN or might become so, and the hybrid hasn't tested any other charge. The valence-band top is the perfect cell's highest level, moved by r²SCAN's step from its k-point to the true top, and the gap of 2.9 eV is DD-RSH-CAM's by our DFT code. DD-RSH-CAM's share of exact exchange falls from 100% at short range to 16% at long range, which is the inverse of the crystal's electronic permittivity, and is half way between at 0.4 Å.", "As the Fermi level rises through the gap, the defect's charge goes from +1 to 0, then −1. (+1/0) lies 1.64 eV above the valence-band top and 1.22 eV below the conduction-band bottom. (0/−1) lies 1.68 eV above the valence-band top and 1.18 eV below the conduction-band bottom.", "Counting from the valence-band top, the study from r²SCAN+rVV10's energies, in HSE06's gap of 2.4 eV, has (+1/0) at 1.27 eV; (0/−1) at 1.40 eV. That puts (+1/0) 1.14 eV and (0/−1) 1.02 eV below HSE06's conduction-band bottom.", "At a charge of +1, it has 1 As at 2.67 Å, where Se had 1 As at 2.30 Å. At a charge of 0, with one unpaired electron and 79% of the atoms' spin on one I, one As and two Se, it has 1 As at 2.89 Å, 2 Se at 3.45 to 3.50 Å and 1 Ba at 3.46 Å, where Se had 1 As at 2.30 Å, 1 Ba at 3.42 Å and 1 Se at 3.67 Å, and lies 0.4 Å off the site. At a charge of −1, it has 1 As at 3.15 Å, 4 Se at 3.29 to 3.46 Å and 3 Ba at 3.38 to 3.79 Å, where Se had 1 As at 2.30 Å, 2 Ba at 3.37 to 3.42 Å and 1 Se at 3.56 Å, and lies 0.7 Å off the site.", "The charge 0 is stable by only 0.02 eV, which is within this method's error, so it may not be stable at all."]}, "run_times": {"this_property": ["Our DFT code, r²SCAN DFPT permittivity and Born charges with their ground state (20 atoms, 24 k-points, further k-points of its own for the field's response): 40 s on 16 vCPUs (AMD EPYC).", "Our DFT code, RPA@r²SCAN dielectric matrix at one q-point with its ground state (20 atoms, 2 k-points, 2,508 empty bands, 100 eV screening cutoff): 4.3 min on 16 vCPUs (Intel Xeon).", "Our DFT code, DD-RSH-CAM single point (20 atoms, 24 k-points): 4.5 min on 32 vCPUs (Intel Xeon).", "Our DFT code, DD-RSH-CAM's screened stand-in single point with band energies (20 atoms, 24 k-points, bands at 5 k-points): 4.1 min on 32 vCPUs (AMD EPYC).", "Our DFT code, r²SCAN single point (20 atoms, 24 k-points): 21 s on 4 vCPUs (AMD EPYC).", "Our DFT code, r²SCAN single point (20 atoms, 72 k-points): 15 s on 16 vCPUs (AMD EPYC).", "Our DFT code, r²SCAN single point with band energies, 4 runs (20 atoms): from 12 s (36 k-points, bands at 4 k-points) to 21 s (24 k-points, bands at 36 k-points) on 16 vCPUs (AMD EPYC), summing to 71 s.", "Our DFT code, HSE06 single point with band energies (20 atoms, 24 k-points, bands at 5 k-points): 5.6 min on 32 vCPUs (AMD EPYC).", "Our DFT code, r²SCAN DFPT Γ-point phonons, permittivity and Born charges with their ground state (20 atoms, 24 k-points, further k-points of its own for the field's response): 2.4 min on 16 vCPUs (AMD EPYC).", "pydefect, finite-size charge corrections, 13 runs: 2 to 3 s each on 4 vCPUs (AMD EPYC), summing to 28 s.", "Its runs, timed or not, include those on the perfect crystal, and the semilocal search for the defect's structures."]}}